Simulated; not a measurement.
{"formula": "CePt4In", "space_group": "F-43m", "property": "surface energy and work function", "of": {"face": "(1 0 0)", "termination": "half a plane of Ce, with 2 Pt at 0.95 Å beneath it as cut"}, "method": {"name": "r²SCAN on a slab", "program": "dft", "known_error": "In our r²SCAN tests, work functions were 0.2 eV too low on average and up to 0.7 (37 faces of 16 crystals), and five elements' mean surface energies within 21% of measurement; compounds' are untested."}, "notes": ["The slab has no spin, so any moment that Ce would take up at the face is left out.", "The surface stress is rough: in our test on one face of a metal, it went from 0.8 to 1.9 N/m with the mesh and the thickness.", "The cut leaves half of one plane on each side, and a face that ends in a whole plane can have very different values.", "The cut breaks 20.7 Ce–Pt (3.16 Å), 13.8 Pt–In (3.16 Å), 13.8 Pt–Pt (2.68 Å) and 6.9 Ce–In (3.30 Å) bonds per nm², for the two new faces together.", "The slab is bare and stoichiometric. A learned potential (PET-OMat) chose its cut and starting positions, from which r²SCAN relaxed it, with its middle held. A reconstruction may have been missed, and no other thickness was tried.", "The values leave out spin–orbit coupling.", "The remaining notes are on the crystal's structure and ground state.", "r²SCAN leaves the 4f electron of trivalent Ce at the Fermi level, which can make an insulator a metal. A partly filled 4f shell has several states in r²SCAN, and a calculation can end in one that is up to 0.1 eV per atom above the lowest."], "caution": "The crystal's structure or ground state is in some doubt; see the notes after the results.", "values": {"surface_energy_J_per_m2": 1.35, "work_function_eV": 3.5, "tensile_surface_stress_averaged_over_directions_N_per_m": 2.6, "outer_atoms_move_out_from_slab_middle_A": {"Ce": -0.38}}, "structure": {"cell": {"a": 7.621}, "sites": [["Ce", "4a", 0, 0, 0], ["Pt", "16e", 0.6244, 0.6244, 0.6244], ["In", "4c", 0.25, 0.25, 0.25]], "relaxed_in": "r²SCAN", "starting_structure": "a calculated one from the Materials Project", "slab": {"atoms": 48, "thickness_A": 15.2, "surface_cell": {"a": 7.62, "b": 7.62, "gamma": 90.0}}}, "ground_state": {"method": "r²SCAN", "program": "dft", "energy_above_hull_meV_per_atom": 7, "magnetic_order": "none", "kind_of_order_is_decided_in_this_method": false}, "notes_on_the_results": {"notes": ["The remaining notes are on the crystal's structure and ground state.", "A rougher run with a net moment of 1 μB held in the primitive cell lay 13.4 meV per atom lower, so a state with moments probably lies lower."]}, "run_times": {"this_property": ["The learned potential PET-OMat, first guess at the structure, which DFT may not use (6 atoms): 9 s on 4 vCPUs (AMD EPYC).", "The learned potential PET-OMat, screening and relaxations of candidate slabs, 3 runs (at most 112 atoms): from 88 s (1 face) to 4.5 min (7 faces) on 16 vCPUs (AMD EPYC), summing to 8.0 min.", "r²SCAN relaxation in a fixed cell, 6 runs (cell with vacuum): from 30 s (24 atoms, 49 k-points, 5 steps) to 4.2 min (48 atoms, 28 k-points, 7 steps) on 16 vCPUs (AMD EPYC), summing to 10 min.", "r²SCAN single point, 8 runs: from 30 s (24 atoms, 121 k-points, cell with vacuum) to 4.4 min (48 atoms, 66 k-points, cell with vacuum) on 16 vCPUs (AMD EPYC), summing to 16 min.", "r²SCAN single point, 2 runs (6 atoms): 90 s (1,815 k-points) and 3.0 min (2,200 k-points) on 4 vCPUs (AMD EPYC).", "Together these used 9.5 vCPU-hours.", "These runs were for 6 cuts of its faces together."]}}